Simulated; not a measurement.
{"formula": "Cs3BiPu2Te6", "space_group": "C2/m", "property": "Bader charges", "method": {"name": "r²SCAN+rVV10, with Bader's analysis of the density", "program": "our DFT code", "known_error": "In our tests on over 100 crystals, our DFT code's and VASP's mean charges of an element differed by 0.01 e in the median, and by about 0.3 e at most, in perchlorates, where our DFT code's match a calculation with all the electrons."}, "notes": ["A Bader charge is not an oxidation state: in a salt it's usually smaller, and in an alloy it also counts how the atoms share the space.", "Our own script averages the atoms' charges, and gives any maximum of the density on a bond between two like atoms of a non-metal or metalloid to those atoms.", "The values leave out spin–orbit coupling.", "The remaining notes are on the crystal's structure and ground state.", "A partly filled 5f shell has several states in r²SCAN, and a calculation can end in one that is up to 0.1 eV per atom above the lowest, with another gap and another ranking of the magnetic orders.", "With moments on an open 5f shell, the gap in r²SCAN+rVV10 was typically one to two thirds of HSE06's in our tests, both without spin–orbit coupling, which may narrow them.", "With spin–orbit coupling a gap in r²SCAN+rVV10 is usually too narrow, so it needn't be nearer the real one than the gap without.", "r²SCAN+rVV10 can choose the wrong magnetic order, or give one to a crystal that really has none."], "caution": "The crystal's structure or ground state is in some doubt; see the notes after the results.", "structure": {"cell": {"a": 8.052, "b": 13.821, "c": 9.199, "beta": 106.87}, "sites": [["Cs", "2a", 0, 0, 0], ["Cs", "4g", 0, 0.3338, 0], ["Bi", "2d", 0, 0.5, 0.5], ["Pu", "4h", 0, 0.1669, 0.5], ["Te", "4i", 0.2319, 0, 0.6926], ["Te", "8j", 0.2308, 0.333, 0.6937]], "relaxed_in": "r²SCAN+rVV10", "starting_structure": "a calculated one from the Alexandria database"}, "values": {"mean_charges_e": {"Cs": 0.75, "Bi": 0.91, "Pu": 1.63, "Te": -1.07}, "mean_basin_volumes_Å3": {"Cs": 40.7, "Bi": 27.1, "Pu": 23.9, "Te": 48.7}}, "ground_state": {"method": "r²SCAN+rVV10", "program": "our DFT code", "energy_above_hull_meV_per_atom": 4, "magnetic_order": "antiferromagnetic"}, "notes_on_the_results": {"notes": ["The remaining notes are on the crystal's structure and ground state.", "The ground state's moments on plutonium are the spins alone, without the orbital moments that spin–orbit coupling brings. The real moments on plutonium, and their order, may be quite different, or they may vanish.", "In its magnetic order, a distortion strains the crystal by up to 0.3%, which is averaged out in the structure that is given.", "The ground state's band edges weren't searched for again with spin–orbit coupling, so its gap with that may be too wide."]}, "run_times": {"this_property": ["Our DFT code, r²SCAN+rVV10 single point with Bader charges (24 atoms, 48 k-points, spin-polarised): 28 min on 32 vCPUs (Intel Xeon)."]}}